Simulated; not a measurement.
{"material": "amorphous C₄₀Si₃₆N₂₄ at 2.122 g/cm³", "nominal_atomic_percent": {"C": 40.0, "N": 24.0, "Si": 36.0}, "how_its_cells_were_made": "Learned potentials (NEPs) cooled 6 melts of about 100 atoms (starting temperature 3500 to 4000 K) at 8 to 33 K/ps, at the stated density. Of several coolings of each, the amorphous one of lowest energy was annealed by the learned potential PET-MAD. The amorphous ones were 6 from NEP89. VASP, in r²SCAN+rVV10 without spin, then relaxed each glass's atoms at 0 K. Springs hindered gas molecules from forming while it was hot. The density is an input. So fast a quench leaves far more dangling bonds than a real film has, and the composition may really crystallise or unmix.", "cells": 6, "density": {"method": "It's an input.", "g_per_cm3": 2.12}, "pressure": {"method": "The static pressure at that density, in r²SCAN+rVV10 by our DFT code.", "known_error": "It was within 1.5 GPa of VASP's in 19 films. It depends on the quench, and isn't a prediction of a deposited film's stress.", "gpa": -3.6}, "thermal_conductivity": {"method": "Calculated by the harmonic theory of Allen and Feldman, in r²SCAN+rVV10 without spin, by our plane-wave PAW DFT code. That relaxed each cell's atoms again at its volume, to 0.003 eV/Å, and found its force constants by perturbation theory, at 500 eV and the k-point (¼, ¼, ¼). They were interpolated to 4×4×4 wavevectors, with the long-ranged forces of the Born charges. Those forces are left out in cells 1, 3, 4, 5 and 6, where the filled and empty levels at that k-point, which may be a defect's, lie within 0.5 eV, and the levels there are smeared by 0.05 eV. A mode's diffusivity sums its couplings to the others by the heat flux, and we gave that sum's delta function a Gaussian's standard deviation of 1.6 to 1.8 meV, which is four spacings of the lower half of the modes. The modes have Bose–Einstein statistics, and the structure is frozen at every temperature. Anharmonicity, the long free paths of sound waves, any electrons' heat and a film's interfaces are left out.", "known_error": "It failed its check, and can read far too low. For 17 films of silicon nitride, silicon and carbon at room temperature, it gave a median 0.7 of the measured value, and 0.4 to 1.0 for eight in ten. It told them apart no better than one constant does. Hydrogenated silicon came out at a third of the measured value, and a bulk diamond-like carbon at under a tenth. Three carbon films read 0.8 to 1.5 at room temperature, and 0.4 to 0.9 at 100 K.", "numerical_tests": "In tests on ten networks' cells, more k-points moved the value at 300 K by 1% or less, and the Born charges' forces by up to 3%. Twice the atoms raised silicon's by 11%. VASP's force constants, with our own sum, agreed within about 1% in one cell.", "cautions": ["Some of these results are doubtful; see the notes after them."], "at_300_k_w_per_m_k": 0.923, "its_standard_error_over_the_cells": 0.02, "by_cell_at_300_k_w_per_m_k": {"1": 0.924, "2": 0.902, "3": 0.933, "4": 0.851, "5": 0.962, "6": 0.967}, "thermal_diffusivity_at_300_k_mm2_per_s": 0.549, "by_temperature_w_per_m_k": {"100 K": 0.394, "150 K": 0.604, "200 K": 0.751, "250 K": 0.853, "300 K": 0.923, "400 K": 1.01, "500 K": 1.06, "600 K": 1.09}, "notes_on_the_results": {"cautions": ["In cells 1, 3, 4, 5 and 6, halving or doubling the Gaussian changes the value at 100 K by 12 to 14%."]}}, "minimum_thermal_conductivity": {"method": "Cahill and Pohl's formula, for comparison, with the speeds of sound from Voigt's averages of VASP's r²SCAN+rVV10 elastic constants. For those a learned potential proposed how the ions follow a strain.", "known_error": "For 17 films, the value at 300 K was a median 0.75 of the measured one, and 0.55 to 1.5 for eight in ten. It told them apart no better than one constant does.", "longitudinal_and_transverse_speeds_km_per_s": [8.71, 5.07], "at_300_k_w_per_m_k": 1.3, "at_high_temperature_w_per_m_k": 1.8}, "thermodynamics": {"method": "Our harmonic sums over the same r²SCAN+rVV10 modes of our DFT code, at constant volume.", "known_error": "They weren't checked against measurements. They leave out anharmonicity, expansion, the glass transition and the configurational entropy.", "heat_capacity_j_per_g_k": {"100 K": 0.218, "150 K": 0.393, "200 K": 0.551, "250 K": 0.683, "300 K": 0.792, "400 K": 0.951, "500 K": 1.06, "600 K": 1.13}, "vibrational_entropy_at_300_k_j_per_k_and_mole_of_atoms": 11.6, "zero_point_energy_mev_per_atom": 110.0}, "vibrations": {"method": "Our sums over the same harmonic r²SCAN+rVV10 modes and Allen–Feldman diffusivities of our DFT code, with the cells pooled. A participation ratio is 1 where all atoms share a mode's energy equally.", "known_error": "They weren't checked against measurements. In four cells of various glasses, VASP's wavenumbers agreed within about 5 cm⁻¹ (root mean square). So small a cell describes the lowest band poorly, and overstates a localised mode's participation ratio.", "columns": ["per cent of the modes", "their mean diffusivity in mm²/s", "per cent of the conductivity at 300 K", "their mean participation ratio at Γ", "per cent of the infrared intensity at Γ, by the Born charges of cell 2"], "by_wavenumber_per_cm": {"0 to 200": [10.9, 1.015, 33.7, 0.41, 0.7], "200 to 400": [26.2, 0.652, 45.2, 0.47, 4.5], "400 to 600": [22.4, 0.371, 17.0, 0.39, 11.5], "600 to 800": [16.0, 0.141, 3.1, 0.21, 22.3], "800 to 1000": [13.1, 0.086, 1.0, 0.11, 23.5], "1000 to 1200": [4.3, 0.028, 0.1, 0.05, 6.8], "1200 to 1400": [2.6, 0.007, 0.0, 0.03, 7.2], "1400 to 1600": [1.7, 0.002, 0.0, 0.03, 1.7], "1600 to 1800": [0.5, 0.027, 0.0, 0.03, 4.1], "1800 to 2000": [1.2, 0.011, 0.0, 0.02, 11.0], "2000 to 2200": [0.9, 0.004, 0.0, 0.02, 6.6], "2200 to 2400": [0.1, 0.0, 0.0, 0.02, 0.0]}}, "notes_on_the_results": {"remarks": ["The cells that count have small voids, as 3% of their volume lies over 2.5 Å from any atom."]}, "run_times": ["r²SCAN+rVV10 relaxation, perturbation theory and Allen–Feldman sums in our DFT code, 5 runs (100 atoms): 419 to 546 s each on 16 vCPUs (AMD EPYC).", "r²SCAN+rVV10 relaxation, perturbation theory with a field and Allen–Feldman sums in our DFT code (100 atoms): 708 s on 16 vCPUs (AMD EPYC)."]}